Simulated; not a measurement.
{"material": "Fm-3m LaSe(100) on P-6m2 NbN(10-10)", "family": "joints between two conductors", "design": {"substrate": "NbN P-6m2", "film": "LaSe", "fit": 1}, "method": "One abrupt interface between two stoichiometric slabs in vacuum, at 0 K, with the film strained to the substrate. Indices are on the axes of each space group's standard setting. Each crystal was relaxed beforehand in r²SCAN+rVV10 in VASP. The learned potential PET-MAD ranked its faces and endings, and with D3 chose the arrangement, and but for magnetic metals and some other magnets set the film's thinning and inner displacements and each slab's far face, which DFT holds as they are. r²SCAN+rVV10 in our DFT code (PAW, 480 eV, dipole correction) relaxed up to 6 Å on each side of the interface, and the same atoms of each slab alone, for up to three pairs of endings. The values are those of the pair with the highest work of separation less the cost of its two cuts, which is the potential's less what the bare slabs gain in DFT.", "check_against_measurements": {"summary": "The works were compared with published values for 30 pairs. The 6 pairs of solid elements, whose values rest on estimated surface energies, were 0.27 J/m² off (root mean square), but the 24 of a metal on a carbide, nitride or boride, mostly measured as liquid drops and then raised by 28% (the median by which the solid metals' calculated surface energies exceed their liquids' measured surface tensions), were 1.3 J/m² too high on average, and their differences hardly beat predicting none (1.15 against 1.26 J/m²). The work functions of 41 faces, nearly all of elements, were 0.31 eV off, and 0.11 eV too low on average. Works between other compounds, and the distance, are unchecked. About a fifth of the library was added after this comparison: most of its magnets, ordered alloys and semimetals, every crystal of over 24 atoms, and those with Pr, Nd or a noble gas.", "properties": {"work of separation": {"bar": "missed, with an error in a change of 1.18 J/m², against a bar of 0.45 and 1.44 for predicting no change", "least_change_taken_as_resolved": "1.45 J/m²"}, "contact potential": {"bar": "missed, with an error in a change of 0.41 eV, against a bar of 0.30 and 0.82 for predicting no change", "least_change_taken_as_resolved": "0.45 eV"}}}, "warnings": ["Nothing tests how far the two crystals would react in time, or whether this interface could be grown. Other faces, endings or oxygen contents can give very different values."], "substrate": {"formula": "NbN", "space_group": "P-6m2", "lattice_lengths_A": [2.948, 2.948, 2.873], "face": "(10-10)", "cells_in_the_ending": 1, "outer_planes_before_relaxing": "N, Nb at 0.9 Å, N at 2.6 Å", "on_the_relaxed_bare_face": "each element's outermost atom lies at a depth of 0.0 Å for N and 0.6 Å for Nb", "bare_work_function_eV": 5.61}, "film": {"formula": "LaSe", "space_group": "Fm-3m", "lattice_lengths_A": [6.083, 6.083, 6.083], "face": "(100)", "cells_in_the_ending": 1, "outer_planes_before_relaxing": "LaSe, LaSe at 3.0 Å", "on_the_relaxed_bare_face": "each element's outermost atom lies at a depth of 0.0 Å for Se and 0.3 Å for La", "note": "The lattice lengths are the unstrained crystal's, and the bare levels the strained film's.", "bare_work_function_eV": 2.32}, "fit": "4 cells of LaSe(100) on 9 of NbN(10-10), with [01-1] along [0001], in 76.2 Å² and 122 atoms; the film is strained by +2.8% and +0.2% in the plane and −0.3% along its normal", "values": {"work_of_separation_J_per_m2": 1.96, "shortest_distance_across_A": 2.42, "contact_potential_eV": -3.29}, "standard_errors": {}, "definitions": {"work_of_separation_J_per_m2": "The energy to part the interface into two relaxed slabs, with the film still strained.", "shortest_distance_across_A": "The shortest distance between an atom of the substrate and one of the film.", "contact_potential_eV": "The film's work function less the substrate's, on the bare faces that join."}, "search": ["the learned potential PET-MAD, with D3's dispersion, relaxed 32 placings, and has a work of separation of 2.10 J/m² for this one", "NbN ends, before relaxing and in one cell of its face, in N, Nb at 0.9 Å, N at 2.6 Å", "LaSe ends, before relaxing and in one cell of its face, in LaSe, LaSe at 3.0 Å"], "other_endings": [], "bonding": "shortest distance across 2.42 Å (La–N, the film's atom first); contacts within 1.17 times their covalent radii and 0.7 Å of both atoms' shortest: La–N 9.2 per nm² at 2.42–2.86 Å, La–Nb 2.6 per nm² at 3.06–3.20 Å", "structure": {"cell_A": [[8.618, 0.0, 0.0], [0.0, 8.844, 0.0], [0.0, 0.0, 36.0]], "symbols": "Nb N Nb N Nb N Nb N Nb N Nb N Nb N Nb N Nb N Nb N Nb N Nb N Nb N Nb N Nb N Nb N Nb N Nb N Nb N Nb N Nb N Nb N Nb N Nb N Nb N Nb N Nb N Nb N Nb N Nb N Nb N Nb N Nb N Nb N Nb N Nb N Nb N Nb N Nb N Nb N Nb N Nb N Nb N Nb N Nb N La Se La Se La Se La Se La Se La Se La Se La Se La Se La Se La Se La Se La Se La Se La Se La Se", "substrate_atoms": 90, "positions_from_the_learned_potential_A": [[8.62, 2.95, 6.51], [1.43, 1.47, 7.35], [8.62, 1.47, 9.04], [1.43, 8.84, 9.9], [0.0, 2.95, 11.6], [1.44, 1.47, 12.45], [0.0, 1.48, 14.16], [1.45, 0.0, 14.99], [8.62, 8.81, 16.66], [1.4, 1.44, 17.53], [8.62, 5.89, 6.51], [1.43, 4.42, 7.35], [8.62, 4.42, 9.04], [1.43, 2.95, 9.9], [0.0, 5.9, 11.6], [1.44, 4.42, 12.45], [0.0, 4.4, 14.14], [1.45, 2.95, 15.04], [8.62, 2.97, 16.74], [1.39, 4.48, 17.46], [8.62, 8.84, 6.51], [1.43, 7.37, 7.35], [8.62, 7.37, 9.04], [1.43, 5.9, 9.9], [0.0, 8.84, 11.6], [1.44, 7.37, 12.45], [0.0, 7.38, 14.12], [1.46, 5.89, 14.95], [8.62, 5.94, 16.58], [1.4, 7.34, 17.36], [2.87, 2.95, 6.51], [4.31, 1.47, 7.35], [2.87, 1.47, 9.04], [4.31, 8.84, 9.9], [2.87, 2.95, 11.6], [4.31, 1.47, 12.45], [2.88, 1.48, 14.19], [4.31, 8.84, 15.05], [2.85, 8.81, 16.76], [4.31, 1.46, 17.55], [2.87, 5.89, 6.51], [4.31, 4.42, 7.35], [2.87, 4.42, 9.04], [4.31, 2.95, 9.9], [2.87, 5.9, 11.6], [4.31, 4.42, 12.45], [2.88, 4.41, 14.17], [4.31, 2.95, 15.07], [2.86, 2.96, 16.8], [4.31, 4.46, 17.53], [2.87, 8.84, 6.51], [4.31, 7.37, 7.35], [2.87, 7.37, 9.04], [4.31, 5.9, 9.9], [2.87, 8.84, 11.6], [4.31, 7.37, 12.45], [2.88, 7.37, 14.16], [4.31, 5.9, 15.01], [2.85, 5.91, 16.71], [4.31, 7.33, 17.55], [5.75, 2.95, 6.51], [7.18, 1.47, 7.35], [5.74, 1.47, 9.04], [7.18, 8.84, 9.9], [5.75, 2.95, 11.6], [7.18, 1.47, 12.45], [5.74, 1.48, 14.19], [7.16, 0.01, 14.99], [5.77, 8.82, 16.76], [7.21, 1.44, 17.53], [5.75, 5.89, 6.51], [7.18, 4.42, 7.35], [5.74, 4.42, 9.04], [7.18, 2.95, 9.9], [5.75, 5.9, 11.6], [7.18, 4.42, 12.45], [5.74, 4.41, 14.17], [7.17, 2.95, 15.04], [5.76, 2.96, 16.8], [7.23, 4.49, 17.46], [5.75, 8.84, 6.51], [7.18, 7.37, 7.35], [5.74, 7.37, 9.04], [7.18, 5.9, 9.9], [5.75, 8.84, 11.6], [7.18, 7.37, 12.45], [5.74, 7.37, 14.16], [7.16, 5.89, 14.95], [5.77, 5.91, 16.7], [7.22, 7.34, 17.36], [2.17, 3.28, 29.21], [0.02, 5.49, 29.49], [0.02, 5.49, 26.36], [2.17, 3.28, 26.32], [2.17, 3.28, 23.34], [0.02, 5.48, 23.22], [0.02, 5.31, 19.49], [2.22, 3.26, 20.4], [6.48, 3.28, 29.21], [4.33, 5.49, 29.49], [4.33, 5.49, 26.36], [6.48, 3.28, 26.32], [6.48, 3.29, 23.34], [4.32, 5.49, 23.23], [4.32, 5.58, 19.69], [6.43, 3.26, 20.41], [2.17, 7.7, 29.21], [0.02, 1.07, 29.49], [0.02, 1.07, 26.36], [2.17, 7.7, 26.32], [2.16, 7.7, 23.34], [0.02, 1.07, 23.24], [0.01, 1.1, 19.61], [2.17, 7.72, 20.42], [6.48, 7.7, 29.21], [4.33, 1.07, 29.49], [4.33, 1.07, 26.36], [6.48, 7.7, 26.32], [6.49, 7.7, 23.34], [4.33, 1.07, 23.25], [4.33, 1.03, 19.87], [6.47, 7.71, 20.43]], "relaxed_positions_A": [[8.62, 2.95, 6.51], [1.43, 1.47, 7.35], [8.62, 1.47, 9.04], [1.43, 8.84, 9.9], [0.0, 2.95, 11.6], [1.44, 1.47, 12.45], [0.0, 1.48, 14.15], [1.45, 0.02, 14.99], [8.62, 8.81, 16.64], [1.41, 1.44, 17.5], [8.62, 5.89, 6.51], [1.43, 4.42, 7.35], [8.62, 4.42, 9.04], [1.43, 2.95, 9.9], [0.0, 5.9, 11.6], [1.44, 4.42, 12.45], [0.0, 4.4, 14.13], [1.45, 2.95, 15.04], [8.62, 2.97, 16.74], [1.38, 4.49, 17.43], [8.62, 8.84, 6.51], [1.43, 7.37, 7.35], [8.62, 7.37, 9.04], [1.43, 5.9, 9.9], [0.0, 8.84, 11.6], [1.44, 7.37, 12.45], [0.0, 7.38, 14.12], [1.45, 5.89, 14.94], [8.62, 5.93, 16.56], [1.39, 7.35, 17.31], [2.87, 2.95, 6.51], [4.31, 1.47, 7.35], [2.87, 1.47, 9.04], [4.31, 8.84, 9.9], [2.87, 2.95, 11.6], [4.31, 1.47, 12.45], [2.88, 1.48, 14.18], [4.31, 8.84, 15.05], [2.85, 8.82, 16.74], [4.31, 1.46, 17.53], [2.87, 5.89, 6.51], [4.31, 4.42, 7.35], [2.87, 4.42, 9.04], [4.31, 2.95, 9.9], [2.87, 5.9, 11.6], [4.31, 4.42, 12.45], [2.88, 4.41, 14.17], [4.31, 2.95, 15.08], [2.86, 2.96, 16.8], [4.31, 4.46, 17.51], [2.87, 8.84, 6.51], [4.31, 7.37, 7.35], [2.87, 7.37, 9.04], [4.31, 5.9, 9.9], [2.87, 8.84, 11.6], [4.31, 7.37, 12.45], [2.88, 7.38, 14.15], [4.31, 5.89, 15.01], [2.84, 5.91, 16.68], [4.31, 7.33, 17.51], [5.75, 2.95, 6.51], [7.18, 1.47, 7.35], [5.74, 1.47, 9.04], [7.18, 8.84, 9.9], [5.75, 2.95, 11.6], [7.18, 1.47, 12.45], [5.74, 1.48, 14.18], [7.17, 0.02, 14.99], [5.77, 8.82, 16.74], [7.21, 1.44, 17.5], [5.75, 5.89, 6.51], [7.18, 4.42, 7.35], [5.74, 4.42, 9.04], [7.18, 2.95, 9.9], [5.75, 5.9, 11.6], [7.18, 4.42, 12.45], [5.74, 4.41, 14.17], [7.17, 2.95, 15.04], [5.76, 2.96, 16.8], [7.24, 4.49, 17.43], [5.75, 8.84, 6.51], [7.18, 7.37, 7.35], [5.74, 7.37, 9.04], [7.18, 5.9, 9.9], [5.75, 8.84, 11.6], [7.18, 7.37, 12.45], [5.74, 7.38, 14.15], [7.17, 5.89, 14.94], [5.78, 5.91, 16.68], [7.23, 7.35, 17.3], [2.17, 3.27, 29.16], [0.01, 5.48, 29.44], [0.01, 5.48, 26.31], [2.17, 3.27, 26.28], [2.17, 3.27, 23.32], [0.01, 5.47, 23.12], [0.01, 5.33, 19.56], [2.22, 3.26, 20.37], [6.48, 3.27, 29.16], [4.32, 5.48, 29.44], [4.32, 5.48, 26.31], [6.48, 3.27, 26.28], [6.48, 3.27, 23.32], [4.32, 5.49, 23.14], [4.32, 5.54, 19.74], [6.41, 3.26, 20.37], [2.17, 7.69, 29.16], [0.01, 1.06, 29.44], [0.01, 1.06, 26.31], [2.17, 7.69, 26.28], [2.15, 7.69, 23.31], [0.01, 1.07, 23.14], [0.01, 1.12, 19.63], [2.15, 7.7, 20.37], [6.48, 7.69, 29.16], [4.32, 1.06, 29.44], [4.32, 1.06, 26.31], [6.48, 7.69, 26.28], [6.49, 7.69, 23.31], [4.32, 1.05, 23.18], [4.32, 1.03, 19.91], [6.49, 7.7, 20.37]], "largest_force_eV_per_A": 0.036}, "run_times": ["structure search with the learned potential PET-MAD and D3 (122 atoms): 154 s on 16 vCPUs (AMD EPYC).", "r²SCAN+rVV10 relaxation of a slab in our DFT code, 3 runs (32 to 122 atoms): 26 to 197 s each on 16 vCPUs (AMD EPYC, Intel Xeon).", "r²SCAN+rVV10 single point of a slab in our DFT code, 3 runs (32 to 122 atoms): 39 to 266 s each on 16 vCPUs (AMD EPYC)."]}